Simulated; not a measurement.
{"conductor": "Cu (fcc)", "boundary": "Σ11 (113)[1-10] symmetric tilt boundary", "disorientation_deg": 50.5, "guest": "Sc", "series": ["The resistance that guests add to the Σ11 (113)[1-10] symmetric tilt boundary of Cu (fcc)", "The resistance that Sc adds to conductors' grain boundaries"], "method": "Landauer transmission at zero bias between two semi-infinite perfect crystals, from plane-wave PAW DFT in our DFT code, in r²SCAN, PBEsol and LAK (the meta-GGA of Lebeda, Aschebrock and Kümmel), all on one structure. The junction's potential comes from a slab of 90 atoms, with about 15 Å or more of each crystal, k-points that span 38 Å or more, a Gaussian smearing of 0.1 eV and no search for lower electronic states. Each crystal's potential comes from a bulk run of its own. The plane waves fade out smoothly around 450 eV in r²SCAN, 360 eV in PBEsol and 570 eV in LAK. The conductance per area, G, is averaged over the electrons' energies at 300 K, with the atoms at rest, and is summed over 790 inequivalent k-points in r²SCAN, which the program refined. With G₁ and G₂ the perfect crystals' ballistic conductances, the specific resistance is 1/G − (1/G₁ + 1/G₂)/2, a formula that takes the arriving electrons' directions to be randomised. 1 fΩ m² is 10⁻¹⁵ Ω m². Those sizes and methods are of the cell with 4.72 guests per nm². The clean boundary has the same cutoffs, in its own repeat.", "structure_found_by": "The clean boundary is flat, ordered and at 0 K. 2,376 trials on interatomic potentials, ranked by the learned potential PET-MAD, proposed its forms. r²SCAN relaxed the best in a periodic bicrystal, whose boundaries are about 12 Å apart, and this is the lowest that ended soundly, or the simplest that ties with it. It was then set between two perfect crystals at r²SCAN's lattice, which were held at the offset of that bicrystal's grains, and r²SCAN relaxed the 18 Å between them again, in a slab with about 7 Å or more of each. At 1.18 guests per nm², a learned potential proposed the guest's sites, r²SCAN relaxed 4 of them, and the lowest sound one was taken. Each denser cell starts from that site in a smaller repeat, with no new search, so it needn't be the lowest form at its coverage, and whether it would form wasn't calculated. Every cell was relaxed as a bicrystal with guests at one of its two boundaries, whose grains could part and slide, and then between perfect crystals as the clean one was. The guests are an ordered array, and not a random one. The dilute guest had no moment over 0.1 μB, so no cell has spin.", "tests": "On 15 ordered grain boundaries in 11 conductors, 25 Å of each crystal in the slab changed the resistance by at most 0.5%. Relaxing a region about 10 Å thicker around each of those boundaries changed its resistance by at most 2%. As a second code, SIESTA with TBtrans repeated 200 of our smaller ordered boundaries in PBEsol, on the same structures and by the same formula. Of those, 95 had a guest, and 183 were drawn at random. It gave no result on 2 more. Our DFT code's whole resistance differed from SIESTA's by a median 1.3%, and by at most 20%. In seven null tests, in which the guest was the host's own atom in a shaken supercell, the resistance came within 1.5% of the clean boundary's, and our margin for a real change is twice that. Without the refined run, what the guests add in the main method moved by a median 0.2% of the clean boundary's resistance, and by at most 3%, in 51 cells of 19 cases. A null test at copper's coherent twin was then 3.6% off, so without that run the margin is 7% at a boundary that reflects under a tenth.", "lab_check": "We found no usable measurement of what a known amount of an impurity adds to a boundary's resistance. On elemental metals' clean boundaries this method missed its lab check, as in earlier studies, since real polycrystals resisted up to several times as much.", "the_dilute_site": {"about": "In r²SCAN, PBEsol and RPBE, on r²SCAN's structures, scaled to each method's lattice, at a fixed length and at 0 K. A negative energy favours the boundary over the guest's lowest site in the bulk. In 20 tests, twice the area moved such an energy by about 0.04 eV on average (3 to 6% of the mean size), and by 0.2 eV at most. The lab check above isn't of these energies.", "sort": "in place of Cu", "distance_from_the_boundary's_plane_A": 0.0, "segregation_energy_eV": {"r²SCAN": -0.36, "PBEsol": -0.36, "RPBE": -0.3}}, "by_coverage": [{"guests_per_nm2": 1.18, "guests'_spacing_along_their_rows_and_between_those_A": [9.8, 8.7], "doubts": ["Some of these results are doubtful; see the notes after them."], "results": {"r²SCAN": {"specific_resistance_fOhm_m2": 0.162, "conductance_per_fOhm_m2": 0.9585, "perfect_crystal's_ballistic_conductance_per_fOhm_m2": 1.13, "percent_of_channels_reflected": 15.5, "program's_estimate_of_the_k_sum's_error_in_the_conductance_percent": 0.6}, "PBEsol": {"specific_resistance_fOhm_m2": 0.163, "conductance_per_fOhm_m2": 0.9594, "perfect_crystal's_ballistic_conductance_per_fOhm_m2": 1.14, "percent_of_channels_reflected": 15.6, "program's_estimate_of_the_k_sum's_error_in_the_conductance_percent": 0.6}, "LAK": {"specific_resistance_fOhm_m2": 0.164, "conductance_per_fOhm_m2": 0.9547, "perfect_crystal's_ballistic_conductance_per_fOhm_m2": 1.13, "percent_of_channels_reflected": 15.7, "program's_estimate_of_the_k_sum's_error_in_the_conductance_percent": 0.6}}, "clean_boundary's_specific_resistance_fOhm_m2": {"r²SCAN": 0.065, "PBEsol": 0.0651, "LAK": 0.067}, "added_resistance_fOhm_m2": {"r²SCAN": 0.0966, "PBEsol": 0.0975, "LAK": 0.0974}, "added_as_percent_of_the_clean": {"r²SCAN": 149, "PBEsol": 150, "LAK": 145}, "agreement": "All 3 methods with a value have it raise the resistance, by 145% to 150%.", "in_r²SCAN": {"guest's_neighbours_within_1.25_times_its_shortest_bonds_A": {"Cu": [2.61, 2.61, 2.62, 2.62, 2.66, 2.66, 2.66, 2.66, 2.73, 2.73, 2.73, 2.73]}, "widening_over_the_clean_boundary_A": 0.09, "grains'_slide_from_the_start_A": 0.0, "largest_change_in_a_distance_under_3.5_A_from_the_start_A": 0.02, "guest's_Bader_charge_e": 1.55}, "notes_on_the_results": {"doubts": ["In r²SCAN and PBEsol and LAK this cell or the clean one lacks the second, refined self-consistent run, so their difference is less sure."]}}, {"guests_per_nm2": 3.14, "guests'_spacing_along_their_rows_and_between_those_A": [5.7, 5.6], "doubts": ["Some of these results are doubtful; see the notes after them."], "results": {"r²SCAN": {"specific_resistance_fOhm_m2": 0.387, "conductance_per_fOhm_m2": 0.7882, "perfect_crystal's_ballistic_conductance_per_fOhm_m2": 1.13, "percent_of_channels_reflected": 30.5, "program's_estimate_of_the_k_sum's_error_in_the_conductance_percent": 0.5}, "PBEsol": {"specific_resistance_fOhm_m2": 0.387, "conductance_per_fOhm_m2": 0.79, "perfect_crystal's_ballistic_conductance_per_fOhm_m2": 1.14, "percent_of_channels_reflected": 30.5, "program's_estimate_of_the_k_sum's_error_in_the_conductance_percent": 0.6}, "LAK": {"specific_resistance_fOhm_m2": 0.398, "conductance_per_fOhm_m2": 0.7807, "perfect_crystal's_ballistic_conductance_per_fOhm_m2": 1.13, "percent_of_channels_reflected": 31.1, "program's_estimate_of_the_k_sum's_error_in_the_conductance_percent": 0.6}}, "clean_boundary's_specific_resistance_fOhm_m2": {"r²SCAN": 0.065, "PBEsol": 0.0651, "LAK": 0.067}, "added_resistance_fOhm_m2": {"r²SCAN": 0.322, "PBEsol": 0.321, "LAK": 0.331}, "added_as_percent_of_the_clean": {"r²SCAN": 496, "PBEsol": 494, "LAK": 494}, "agreement": "All 3 methods with a value have it raise the resistance, by 494% to 496%.", "in_r²SCAN": {"guest's_neighbours_within_1.25_times_its_shortest_bonds_A": {"Cu": [2.59, 2.59, 2.61, 2.61, 2.68, 2.68, 2.68, 2.68, 2.74, 2.74, 2.74, 2.74]}, "widening_over_the_clean_boundary_A": 0.2, "grains'_slide_from_the_start_A": 0.0, "largest_change_in_a_distance_under_3.5_A_from_the_start_A": 0.19, "guest's_Bader_charge_e": 1.55}, "notes_on_the_results": {"doubts": ["In r²SCAN and PBEsol and LAK this cell or the clean one lacks the second, refined self-consistent run, so their difference is less sure."]}}, {"guests_per_nm2": 4.72, "guests'_spacing_along_their_rows_and_between_those_A": [4.4, 4.8], "doubts": ["Some of these results are doubtful; see the notes after them."], "results": {"r²SCAN": {"specific_resistance_fOhm_m2": 0.504, "conductance_per_fOhm_m2": 0.7214, "perfect_crystal's_ballistic_conductance_per_fOhm_m2": 1.13, "percent_of_channels_reflected": 36.4, "program's_estimate_of_the_k_sum's_error_in_the_conductance_percent": 0.6}, "PBEsol": {"specific_resistance_fOhm_m2": 0.498, "conductance_per_fOhm_m2": 0.7259, "perfect_crystal's_ballistic_conductance_per_fOhm_m2": 1.14, "percent_of_channels_reflected": 36.1, "program's_estimate_of_the_k_sum's_error_in_the_conductance_percent": 0.5}, "LAK": {"specific_resistance_fOhm_m2": 0.523, "conductance_per_fOhm_m2": 0.7107, "perfect_crystal's_ballistic_conductance_per_fOhm_m2": 1.13, "percent_of_channels_reflected": 37.2, "program's_estimate_of_the_k_sum's_error_in_the_conductance_percent": 0.6}}, "clean_boundary's_specific_resistance_fOhm_m2": {"r²SCAN": 0.065, "PBEsol": 0.0651, "LAK": 0.067}, "added_resistance_fOhm_m2": {"r²SCAN": 0.439, "PBEsol": 0.433, "LAK": 0.456}, "added_as_percent_of_the_clean": {"r²SCAN": 675, "PBEsol": 664, "LAK": 681}, "agreement": "All 3 methods with a value have it raise the resistance, by 664% to 681%.", "in_r²SCAN": {"guest's_neighbours_within_1.25_times_its_shortest_bonds_A": {"Cu": [2.53, 2.56, 2.59, 2.59, 2.7, 2.7, 2.73, 2.73, 2.75, 2.75, 2.81, 2.81]}, "widening_over_the_clean_boundary_A": 0.34, "grains'_slide_from_the_start_A": 0.0, "largest_change_in_a_distance_under_3.5_A_from_the_start_A": 0.28, "guest's_Bader_charge_e": 1.55}, "notes_on_the_results": {"doubts": ["In r²SCAN and PBEsol and LAK this cell or the clean one lacks the second, refined self-consistent run, so their difference is less sure."]}}], "the_boundary": {"about": "In r²SCAN, for the clean boundary in the periodic bicrystal. A bond joins atoms within 3.05 Å. An atom is disturbed if its neighbours lie, as a root mean square, over a tenth of the shortest bond from their places in either grain.", "lattice_constants_A": [3.576, 3.576, 3.576], "energy_J_m2": 0.348, "excess_volume_A3_per_A2": 0.14, "repeat's_area_A2": 10.6, "the_boundary's_plane_is": "a mirror", "disturbed_atoms_per_nm2": 28.3, "net_bonds_missing_per_nm2": 9.4, "shortest_distances_A": {"bicrystal": {"Cu–Cu": 2.39}, "bulk": {"Cu–Cu": 2.53}}}, "structure_at_4.72_guests_per_nm2": {"guest's_place_among_the_atoms_between_counted_from_0": 17, "repeat_in_the_plane_A": [[5.0567, 0.0, 0.0], [-1.2642, 4.1928, 0.0]], "lower_crystal": {"fills_the_heights_below_A": 2.776, "vectors_A": [[-2.5284, 0.0, 0.0], [1.2642, -4.1928, 0.0], [1.2642, -1.9058, 1.0781]], "atoms_A": [["Cu", 1.906, 0.954, 5.472]]}, "atoms_between_A": [["Cu", 0.642, 0.572, 3.308], ["Cu", 3.17, 0.573, 3.314], ["Cu", 0.641, 2.861, 4.396], ["Cu", 3.17, 2.859, 4.396], ["Cu", 1.901, 0.953, 5.465], ["Cu", 4.439, 0.95, 5.466], ["Cu", 1.901, 3.239, 6.552], ["Cu", -0.619, 3.24, 6.556], ["Cu", 3.167, 1.331, 7.604], ["Cu", 0.648, 1.336, 7.639], ["Cu", 3.157, 3.608, 8.691], ["Cu", 0.65, 3.629, 8.733], ["Cu", 4.426, 1.67, 9.758], ["Cu", 1.922, 1.741, 9.82], ["Cu", -0.658, 3.878, 10.832], ["Cu", 1.887, 4.089, 10.955], ["Cu", 3.156, 2.2, 12.189], ["Sc", 0.641, 1.892, 12.189], ["Cu", 1.887, 4.089, 13.422], ["Cu", -0.658, 3.878, 13.545], ["Cu", 1.922, 1.741, 14.558], ["Cu", 4.425, 1.67, 14.619], ["Cu", 0.65, 3.629, 15.644], ["Cu", 3.157, 3.608, 15.686], ["Cu", 0.648, 1.336, 16.738], ["Cu", 3.167, 1.331, 16.773], ["Cu", -0.619, 3.24, 17.821], ["Cu", 1.901, 3.239, 17.825], ["Cu", 1.901, 0.953, 18.912], ["Cu", 4.439, 0.95, 18.911], ["Cu", 0.641, 2.861, 19.981], ["Cu", 3.17, 2.859, 19.981], ["Cu", 0.642, 0.572, 21.07], ["Cu", 3.17, 0.573, 21.064]], "upper_crystal": {"fills_the_heights_above_A": 21.601, "vectors_A": [[2.5284, 0.0, 0.0], [-1.2642, 4.1928, 0.0], [-1.2642, 1.9058, 1.0781]], "atoms_A": [["Cu", 1.906, 0.954, 18.906]]}}, "run_times": ["r²SCAN relaxation between two leads, in our DFT code (29 atoms): 22 s on 16 vCPUs (AMD EPYC).", "r²SCAN relaxation of a bicrystal and its third vector, in our DFT code (176 atoms): 227 s on 32 vCPUs (Intel Xeon).", "r²SCAN relaxation of a bicrystal and its third vector, in our DFT code (176 atoms): 11 s on one H200.", "r²SCAN relaxation between two leads, in our DFT code, 3 runs (58 to 232 atoms): 57 to 458 s each on 32 vCPUs (AMD EPYC, Intel Xeon).", "r²SCAN transmission in our DFT code (360 atoms): 481 s on one H100.", "PBEsol transmission in our DFT code (360 atoms): 425 s on one H100.", "LAK transmission in our DFT code (360 atoms): 607 s on one H100.", "r²SCAN transmission in our DFT code (45 atoms): 321 s on 16 vCPUs (AMD EPYC).", "PBEsol transmission in our DFT code (45 atoms): 476 s on 16 vCPUs (Intel Xeon).", "LAK transmission in our DFT code (45 atoms): 633 s on 16 vCPUs (AMD EPYC).", "r²SCAN relaxation of a bicrystal and its third vector, in our DFT code, 4 runs (44 to 66 atoms): 45 to 204 s each on 16 vCPUs (AMD EPYC, Intel Xeon 6975P-C, Intel Xeon Platinum 8488C).", "r²SCAN transmission in our DFT code, 2 runs (90 to 135 atoms): 404 to 1,657 s each on 32 vCPUs (AMD EPYC, Intel Xeon).", "PBEsol transmission in our DFT code, 2 runs (90 to 135 atoms): 614 to 1,455 s each on 32 vCPUs (AMD EPYC, AMD EPYC 9755).", "LAK transmission in our DFT code, 2 runs (90 to 135 atoms): 977 to 1,414 s each on 32 vCPUs (AMD EPYC, AMD EPYC 9755)."]}